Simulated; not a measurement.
{"material": "amorphous SiO₂/largely crystalline HfO₂ with an oxide layer of 75% C and 25% Dy", "family": "dipole layers between amorphous silica and largely crystalline hafnia", "design": {"dopant": "Dy", "codopant": "C", "share": 75}, "added_cations_1e14_per_cm2": {"C": 5.44, "Dy": 1.81}, "method": "Learned potentials made this structure. NEP89 quenched the two films, and PET-MAD relaxed them, and then, with every mass set to 25 u, melted the middle of the stack at 5000 K, held it at 3200 K for 4.5 ps, cooled it to 1400 K in 9 ps and then to 100 K, and relaxed it. r²SCAN in our DFT code at 500 eV (PAW, Γ point, dipole correction) then relaxed it for up to 12 steps, towards 0.12 eV/Å. Atoms tagged 0 stayed where the potentials put them, and those tagged 2 moved as one body. The undoped stacks' and crystalline oxides' values were calculated beforehand in our DFT code, with the same PAW files. A threshold shift is the vacuum step of a blank, which is the same stack with a layer of HfO₂, less this stack's. The learned potential is poor for open 4f shells, so it melted Y in place of Dy, and only the DFT relaxation tells the two apart. There Dy is trivalent, with its 4f electrons held in the core, so their levels are left out of the gap. In trials with C alone, no chain of bonds joined the silica to the hafnia in 12 of 16 cells. The shift of such a cell is that of two separate faces with the oxide between them, and not of a bonded gate stack. About half of the carbon was free CO₂.", "check_against_measurements": "This method missed its check: for six elements, differences between mean shifts were 0.32 V off, where 0.25 was allowed and predicting no change gives 0.44. That supports a large change's direction, and not its size. The other quantities are unchecked. No measured shift was compared for C. Measured with Dy alone, in other stacks: about −0.25 V from a 1 nm cap, of which an unknown share reached the interface (Van Elshocht et al., Journal of Vacuum Science and Technology B 27, 209, 2009).", "limits": "There is no silicon channel, gate metal or fixed charge, and the layer was put at the interface by hand. The potentials have no explicit long-range electrostatics. PET-MAD's energies favour large dipoles more than r²SCAN's do, so it probably exaggerates differences between layers. The slab's free faces can set its gap. The melt's height is fixed by an assumed volume for each oxide, which the added thickness mostly repeats.", "note": "This is one small glass. Its step scatters from glass to glass by 0.6 to 1.2 V, depending on the layer, so only the mean of many is a prediction. A state's shares are as our DFT code divides it among the atoms, and another division would give other shares.", "caution": "Some of these results are doubtful; see the notes after them.", "zero_of_the_shifts": "The blank only adds HfO₂ to HfO₂, which should shift nothing, yet its vacuum step lies 0.26 ± 0.05 V from that of the stack with no layer, for an unknown cause. So the zero of these shifts is unsure by about that much, and those from the blank were mostly more negative than the measured ones.", "r2SCAN": {"vacuum_step_hafnia_less_silica_eV": 0.669, "slab_gap_eV": 3.106, "highest_filled_state_shares": {"O": 0.95, "Si": 0.0, "Hf": 0.03, "C": 0.0, "Dy": 0.02}, "lowest_empty_state_shares": {"O": 0.68, "Si": 0.29, "Hf": 0.0, "C": 0.01, "Dy": 0.01}, "threshold_shift_V": -1.724, "largest_force_left_eV_per_angstrom": 0.852, "dopants": {"C": {"effective_coordination_number": 2.45, "oxygen_bond_angstrom": 1.222, "share_of_its_oxygens_on_Si": 0.07, "share_of_its_oxygens_on_Hf": 0.27}, "Dy": {"effective_coordination_number": 4.61, "oxygen_bond_angstrom": 2.21, "share_of_its_oxygens_on_Si": 0.2, "share_of_its_oxygens_on_Hf": 0.3}}, "Si_O_Si_bridges": 47, "oxygens_on_one_Si": 2, "O_O_bonds": 0}, "structure_from_the_learned_potentials": {"cell_angstrom": [10.5, 10.5, 30.0], "elements": "O Si O O O Si Si Si Si O O Si O O Si O O Si O O O Si O O O O O Si Si Si O O O O O Si O Si O Si O O O Si Si O O O Si Si O O Si O Si O O O O O O Si O O Si O O O O O O Si Hf O O Hf O Hf O Hf O O Hf O Hf O O O O O Hf Hf Hf O O Hf O O O Hf O Hf O Hf O O O O Hf Hf Hf Hf O Hf O O O Hf O O O O O Hf O Hf O O O O Hf O O O O Hf O O O O O Hf O O O O O O O O C C C O C O O O Dy O O O Dy O C O C", "tags": "00010110100001111010110111100011010001011100000110011110100001100101011122221121112222111111222122112222111122111222211221212211111221112122221111111111111111111111111", "positions_angstrom": [[9.705, 2.914, 5.256], [5.353, 4.503, 6.667], [2.316, 9.972, 5.781], [6.232, 3.726, 10.58], [0.91, 6.389, 7.597], [9.418, 6.503, 11.761], [5.45, 0.34, 12.871], [0.956, 6.766, 5.998], [1.839, 7.188, 11.524], [6.154, 0.969, 7.863], [7.594, 1.298, 5.694], [10.492, 2.656, 8.407], [0.578, 3.699, 7.311], [7.503, 8.687, 10.28], [5.06, 2.684, 10.95], [1.596, 7.333, 9.937], [2.29, 10.23, 10.125], [9.18, 1.547, 6.033], [4.828, 9.92, 10.115], [6.654, 5.392, 6.288], [1.206, 3.637, 11.645], [3.48, 9.738, 11.056], [1.204, 1.643, 8.785], [0.812, 0.193, 12.746], [8.26, 7.469, 12.467], [5.604, 0.734, 14.447], [9.407, 4.871, 11.983], [7.882, 5.614, 7.293], [3.874, 9.891, 6.318], [2.011, 6.292, 8.783], [0.36, 7.148, 12.188], [6.442, 6.29, 9.944], [5.508, 2.968, 6.15], [2.647, 5.84, 11.899], [10.183, 0.298, 5.683], [0.75, 9.684, 6.246], [4.953, 0.424, 5.615], [7.734, 7.243, 9.564], [9.308, 1.839, 7.632], [2.492, 4.429, 11.101], [10.253, 0.074, 10.251], [3.782, 3.526, 11.463], [0.666, 5.363, 5.174], [6.073, 1.426, 6.297], [3.725, 6.947, 6.48], [9.153, 5.271, 6.449], [5.13, 4.514, 8.288], [2.279, 4.852, 9.525], [10.114, 3.517, 11.334], [10.303, 4.247, 5.99], [4.221, 5.457, 6.023], [9.947, 3.434, 9.718], [1.002, 0.096, 9.222], [8.768, 10.109, 12.262], [6.328, 4.766, 9.371], [3.804, 10.355, 7.882], [9.609, 2.102, 11.933], [2.442, 7.147, 5.544], [4.506, 8.368, 6.243], [0.769, 9.697, 7.88], [0.193, 8.203, 5.781], [7.729, 8.947, 11.891], [6.336, 9.506, 12.56], [7.91, 7.113, 7.944], [4.909, 0.551, 8.832], [2.83, 8.438, 11.906], [7.689, 4.542, 8.514], [4.535, 1.9, 9.633], [3.37, 6.848, 8.076], [3.873, 0.015, 12.478], [9.133, 6.674, 10.172], [10.054, 0.514, 11.829], [0.926, 6.598, 24.387], [0.917, 2.596, 22.819], [0.925, 5.121, 23.003], [4.424, 1.344, 24.399], [6.11, 1.193, 20.809], [2.61, 10.274, 19.589], [2.675, 5.448, 24.819], [0.891, 2.338, 20.693], [9.694, 6.446, 20.944], [1.0, 8.971, 19.224], [6.173, 4.008, 23.293], [6.175, 0.196, 24.826], [0.922, 1.341, 24.399], [7.921, 10.375, 23.005], [4.161, 8.964, 19.167], [2.639, 1.226, 21.023], [2.661, 9.009, 21.208], [8.785, 8.47, 19.026], [9.828, 4.996, 19.503], [4.398, 2.279, 20.65], [7.924, 6.597, 24.39], [4.42, 7.845, 22.812], [0.924, 10.376, 22.998], [2.649, 5.003, 19.599], [2.672, 2.638, 24.773], [7.919, 2.598, 22.813], [2.634, 3.756, 21.19], [9.762, 10.2, 19.549], [6.176, 7.887, 24.767], [7.923, 1.346, 24.397], [4.424, 10.372, 23.01], [2.674, 4.006, 23.297], [9.65, 3.743, 21.107], [8.081, 9.737, 15.442], [9.638, 1.199, 20.984], [7.858, 6.054, 19.181], [6.173, 9.259, 23.295], [9.673, 9.262, 23.284], [5.955, 10.142, 19.019], [5.955, 5.049, 19.5], [4.262, 0.939, 19.077], [4.424, 6.592, 24.394], [2.667, 7.89, 24.764], [9.666, 2.642, 24.775], [7.919, 7.847, 22.804], [0.924, 7.598, 20.677], [6.116, 6.476, 20.941], [9.675, 5.452, 24.817], [4.423, 5.121, 23.004], [8.268, 3.379, 18.915], [9.674, 7.893, 24.754], [4.411, 7.652, 20.644], [4.42, 2.594, 22.814], [2.672, 9.258, 23.289], [0.956, 6.181, 19.121], [0.977, 3.72, 19.212], [2.672, 6.481, 20.98], [3.845, 10.274, 15.458], [7.94, 7.572, 20.667], [9.675, 0.198, 24.815], [6.174, 5.446, 24.818], [9.693, 9.02, 21.218], [6.263, 8.993, 20.856], [7.854, 2.137, 20.66], [2.669, 0.196, 24.818], [4.345, 6.203, 19.106], [7.923, 5.125, 23.002], [0.926, 7.847, 22.801], [6.17, 2.638, 24.768], [9.672, 4.01, 23.298], [6.276, 3.728, 21.028], [0.896, 0.945, 19.155], [0.553, 9.742, 15.835], [6.154, 4.026, 14.488], [4.989, 7.044, 13.789], [6.838, 6.919, 15.175], [10.014, 7.805, 16.293], [6.751, 4.3, 17.556], [5.91, 6.988, 14.475], [0.432, 8.456, 15.709], [7.973, 4.112, 17.839], [7.92, 0.587, 19.145], [8.487, 0.322, 15.329], [4.32, 3.731, 19.244], [4.268, 3.834, 15.823], [5.612, 0.476, 16.662], [8.075, 7.476, 17.276], [1.276, 7.868, 14.915], [6.465, 8.654, 17.867], [8.872, 1.402, 15.199], [2.075, 9.77, 14.166], [8.96, 4.722, 17.331], [4.994, 0.293, 15.623], [5.76, 1.676, 12.016], [5.219, 3.917, 15.166]]}, "structure_after_r2SCAN": {"cell_angstrom": [10.5, 10.5, 30.0], "elements": "O Si O O O Si Si Si Si O O Si O O Si O O Si O O O Si O O O O O Si Si Si O O O O O Si O Si O Si O O O Si Si O O O Si Si O O Si O Si O O O O O O Si O O Si O O O O O O Si Hf O O Hf O Hf O Hf O O Hf O Hf O O O O O Hf Hf Hf O O Hf O O O Hf O Hf O Hf O O O O Hf Hf Hf Hf O Hf O O O Hf O O O O O Hf O Hf O O O O Hf O O O O Hf O O O O O Hf O O O O O O O O C C C O C O O O Dy O O O Dy O C O C", "tags": "00010110100001111010110111100011010001011100000110011110100001100101011122221121112222111111222122112222111122111222211221212211111221112122221111111111111111111111111", "positions_angstrom": [[9.705, 2.914, 5.256], [5.353, 4.503, 6.667], [2.316, 9.972, 5.781], [6.218, 3.746, 10.576], [0.91, 6.389, 7.597], [9.406, 6.474, 11.741], [5.467, 0.322, 12.75], [0.956, 6.766, 5.998], [1.838, 7.179, 11.546], [6.154, 0.969, 7.863], [7.594, 1.298, 5.694], [10.492, 2.656, 8.407], [0.578, 3.699, 7.311], [7.528, 8.69, 10.242], [5.051, 2.688, 10.911], [1.61, 7.32, 9.944], [2.296, 10.22, 10.091], [9.18, 1.547, 6.033], [4.842, 9.909, 10.084], [6.654, 5.392, 6.288], [1.199, 3.614, 11.614], [3.482, 9.717, 11.013], [1.204, 1.643, 8.785], [0.801, 0.137, 12.733], [8.242, 7.446, 12.418], [5.611, 0.751, 14.301], [9.397, 4.847, 11.969], [7.882, 5.614, 7.293], [3.874, 9.891, 6.318], [2.011, 6.292, 8.783], [0.33, 7.145, 12.134], [6.436, 6.3, 9.933], [5.508, 2.968, 6.15], [2.631, 5.818, 11.889], [10.183, 0.298, 5.683], [0.75, 9.684, 6.246], [4.953, 0.424, 5.615], [7.74, 7.237, 9.557], [9.308, 1.839, 7.632], [2.481, 4.418, 11.084], [10.251, 0.066, 10.244], [3.764, 3.503, 11.432], [0.666, 5.363, 5.174], [6.073, 1.426, 6.297], [3.725, 6.947, 6.48], [9.153, 5.271, 6.449], [5.13, 4.514, 8.288], [2.27, 4.843, 9.505], [10.106, 3.496, 11.334], [10.303, 4.247, 5.99], [4.221, 5.457, 6.023], [9.931, 3.42, 9.712], [0.998, 0.095, 9.222], [8.74, 10.106, 12.224], [6.326, 4.775, 9.368], [3.804, 10.355, 7.882], [9.61, 2.08, 11.93], [2.442, 7.147, 5.544], [4.506, 8.368, 6.243], [0.769, 9.697, 7.88], [0.193, 8.203, 5.781], [7.727, 8.923, 11.86], [6.309, 9.455, 12.48], [7.91, 7.113, 7.944], [4.909, 0.551, 8.832], [2.853, 8.43, 11.868], [7.689, 4.542, 8.514], [4.513, 1.91, 9.594], [3.37, 6.848, 8.076], [3.875, 0.036, 12.399], [9.122, 6.629, 10.149], [10.049, 0.494, 11.828], [1.262, 5.94, 23.617], [1.254, 1.938, 22.049], [1.262, 4.463, 22.233], [4.76, 0.686, 23.629], [6.453, 0.533, 20.058], [2.951, 9.627, 18.864], [3.012, 4.789, 24.049], [1.226, 1.685, 19.926], [10.016, 5.782, 20.185], [1.369, 8.314, 18.461], [6.51, 3.349, 22.523], [6.512, -0.462, 24.056], [1.259, 0.683, 23.629], [8.258, 9.716, 22.235], [4.505, 8.321, 18.444], [2.961, 0.572, 20.288], [2.99, 8.336, 20.446], [9.22, 7.77, 18.233], [10.148, 4.342, 18.746], [4.728, 1.639, 19.902], [8.261, 5.939, 23.62], [4.757, 7.187, 22.042], [1.26, 9.718, 22.228], [2.974, 4.352, 18.828], [3.009, 1.98, 24.004], [8.256, 1.939, 22.044], [2.97, 3.096, 20.409], [10.124, 9.539, 18.76], [6.513, 7.229, 23.997], [8.26, 0.688, 23.628], [4.761, 9.714, 22.24], [3.01, 3.348, 22.528], [9.971, 3.071, 20.328], [8.247, 9.032, 15.029], [9.998, 0.533, 20.205], [8.19, 5.398, 18.431], [6.51, 8.601, 22.525], [10.01, 8.604, 22.514], [6.287, 9.492, 18.388], [6.286, 4.389, 18.746], [4.585, 0.301, 18.364], [4.761, 5.934, 23.624], [3.004, 7.232, 23.994], [10.003, 1.984, 24.005], [8.256, 7.189, 22.034], [1.247, 6.941, 19.913], [6.452, 5.818, 20.171], [10.012, 4.794, 24.047], [4.76, 4.463, 22.234], [8.601, 2.712, 18.133], [10.011, 7.234, 23.984], [4.737, 6.976, 19.894], [4.757, 1.935, 22.044], [3.009, 8.6, 22.52], [1.274, 5.531, 18.355], [1.3, 3.068, 18.443], [3.0, 5.816, 20.21], [4.025, 10.081, 15.345], [8.28, 6.928, 19.907], [10.012, -0.46, 24.045], [6.511, 4.788, 24.048], [10.024, 8.363, 20.435], [6.6, 8.336, 20.181], [8.211, 1.469, 19.911], [3.006, -0.463, 24.048], [4.674, 5.547, 18.332], [8.26, 4.466, 22.232], [1.263, 7.188, 22.031], [6.507, 1.98, 23.998], [10.009, 3.351, 22.528], [6.616, 3.06, 20.252], [1.253, 0.303, 18.371], [0.584, 9.142, 15.586], [5.184, 3.816, 14.199], [4.953, 6.797, 13.523], [6.863, 6.22, 14.704], [10.315, 7.024, 15.412], [7.074, 3.646, 16.803], [5.9, 6.515, 14.119], [0.674, 7.9, 15.156], [8.301, 3.456, 17.072], [8.271, -0.095, 18.406], [8.596, -0.364, 15.164], [4.656, 3.077, 18.479], [3.494, 3.102, 15.618], [6.066, -0.098, 16.286], [8.377, 6.752, 16.594], [1.714, 7.658, 14.386], [6.834, 7.939, 17.288], [8.937, 0.733, 15.252], [2.169, 9.76, 14.129], [9.278, 4.08, 16.553], [5.215, 0.021, 15.402], [5.8, 1.644, 11.897], [4.348, 3.46, 14.92]]}, "notes_on_the_results": {"known_limit": "Where our DFT code holds a lanthanide's 4f shell in the core, it uses pslibrary's PAW files with an added f projector. That projector was set by agreement with VASP, so a repeat in VASP isn't wholly independent. "}, "run_times": ["melt and quench of 2 cells with the learned potential PET-MAD, 64 runs (167 atoms): 2,157 to 5,094 s each on 4 vCPUs (AMD EPYC, Intel Xeon).", "r²SCAN relaxation in our DFT code, 122 runs (167 atoms): 182 to 1,385 s each on 16 vCPUs (AMD EPYC, Intel Xeon).", "HSE06 single point in our DFT code, 4 runs (167 atoms): 470 to 719 s each on 16 vCPUs (AMD EPYC).", "r²SCAN relaxation in our DFT code (167 atoms): 643 s on 16 vCPUs (AMD EPYC)."]}